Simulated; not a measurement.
{"formula": "Rb2Bi(IO3)5", "space_group": "Aem2", "property": "effective masses", "method": {"name": "r²SCAN without spin–orbit coupling or phonons, as the bare bands' conductivity masses, averaged over each edge's carriers at 300 K", "program": "The DFT code and BoltzTraP2 26.3.1"}, "notes": ["A carrier's mass is the harmonic mean over directions.", "The distance to the next band is the least at one k-point, among the states within 0.1 eV of the edge.", "A density-of-states mass gives the effective density of states at 300 K, and can lie under the conductivity mass where a band isn't parabolic.", "Spin–orbit coupling on its heavy atoms can change the masses markedly.", "Coordinates of k are in the reciprocal axes of the conventional cell.", "The remaining notes are on the crystal's structure and ground state.", "With spin–orbit coupling a gap in r²SCAN is usually too narrow, so it needn't be nearer the real one than the gap without."], "caution": "Some of these results are doubtful; see the notes after them.", "values": {"electron_mass_mₑ": 2.0, "electron_masses_by_direction_mₑ": {"along a": 1.2, "along c": 2.1, "along b": 5.0}, "electron_density_of_states_mass_mₑ": 3.0, "effective_density_of_conduction_states_at_300_K_per_cm3": 1.3e+20, "conduction_bottom_at": "zone-boundary point k = (0, 1, 0)", "distance_to_the_next_conduction_band_eV": 0.01, "hole_mass_mₑ": 3.1, "hole_masses_by_direction_mₑ": {"along c": 2.3, "along b": 2.7, "along a": 5.3}, "hole_density_of_states_mass_mₑ": 2.7, "effective_density_of_valence_states_at_300_K_per_cm3": 1.1e+20, "valence_top_at": "Γ", "distance_to_the_next_valence_band_eV": 0.04}, "structure": {"cell": {"a": 8.251, "b": 23.518, "c": 8.299}, "sites": [["Rb", "4a", 0, 0, 0], ["Rb", "4c", 0.4777, 0.25, 0.0111], ["Bi", "4b", 0.5, 0, 0.4098], ["I", "4c", 0.0565, 0.25, 0.4608], ["I", "8d", 0.2394, 0.134, 0.7696], ["I", "8d", 0.2708, 0.1065, 0.2589], ["O", "4c", 0.0984, 0.25, 0.677], ["O", "8d", 0.0658, 0.0813, 0.2434], ["O", "8d", 0.1868, 0.1647, 0.9635], ["O", "8d", 0.1947, 0.1929, 0.4072], ["O", "8d", 0.2832, 0.0619, 0.8388], ["O", "8d", 0.3141, 0.0816, 0.464], ["O", "8d", 0.3788, 0.0425, 0.1773], ["O", "8d", 0.4416, 0.1632, 0.7517]], "relaxed_in": "r²SCAN", "starting_structure": "a measured one from the Crystallography Open Database"}, "ground_state": {"method": "r²SCAN", "program": "dft", "energy_above_hull_meV_per_atom": 0, "magnetic_order": "none"}, "notes_on_the_results": {"notes": ["The remaining notes are on the crystal's structure and ground state.", "The ground state's band edges weren't searched for again with spin–orbit coupling, so its gap with that may be too wide.", "Without spin–orbit coupling, a wide gap in r²SCAN of an oxide of Bi is typically within about 10% of the measured edge of absorption."], "on_the_method": {"known_error": "We have no test on bands as narrow as its holes', whose masses depend strongly on the functional, and whose real carriers often hop as small polarons."}}, "run_times": {"this_property": ["r²SCAN single point with band energies, 5 runs (46 atoms, 15 k-points): from 17 s (bands at 18 k-points) to 11 min (bands at 320 k-points) on 16 vCPUs, summing to 25 min.", "r²SCAN single point with band energies (46 atoms, 15 k-points, bands at 1 k-point): 55 s on 4 vCPUs (Intel Xeon).", "BoltzTraP2, band interpolation and Boltzmann transport (46 atoms, 10 bands, 282 irreducible k-points): 5 s on 4 vCPUs (AMD EPYC).", "Together these used 6.8 vCPU-hours."]}}